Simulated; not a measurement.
{"formula": "Sc5GeTe4", "space_group": "I4/m", "property": "electric field gradients and quadrupole couplings", "method": {"name": "r²SCAN", "program": "dft", "known_error": "In our tests on 74 crystals, 83 quadrupole couplings of various elements lay typically 10% from the measured ones, and within 25% four times in five, though small ones can be far off."}, "notes": ["The gradients are for atoms at rest. Vzz is the tensor's principal value of largest size. A coupling is the size of eQVzz/h, for the isotope's tabulated quadrupole moment Q (Stone, IAEA, INDC(NDS)-0833, 2021). A site's number counts its element's sites in the structure's order.", "Spin–orbit coupling is left out, which can move the gradients at and beside Te. In our tests it moved some heavy elements' by next to nothing, and Bi's in Bi₂Se₃ by over half."], "caution": "Some of these results are doubtful; see the notes after them.", "structure": {"cell": {"a": 9.238, "c": 5.797}, "sites": [["Sc", "2a", 0, 0, 0], ["Sc", "8h", 0.2298, 0.4061, 0], ["Ge", "2b", 0, 0, 0.5], ["Te", "8h", 0.0932, 0.695, 0]], "relaxed_in": "r²SCAN", "starting_structure": "a calculated one from the Alexandria database"}, "values": {"sites": {"Sc1": {"Vzz_1e21_V_per_m2": -2.42, "asymmetry": 0.0, "Vzz_axis": "along c (towards a neighbouring Ge)", "isotope": "45Sc", "quadrupole_coupling_size_MHz": 12.9, "highest_NQR_line_MHz": 2.76}, "Sc2": {"Vzz_1e21_V_per_m2": -1.8, "asymmetry": 0.11, "Vzz_axis": "at right angles to c (towards a neighbouring Ge)", "isotope": "45Sc", "quadrupole_coupling_size_MHz": 9.55, "highest_NQR_line_MHz": 2.04}, "Ge": {"Vzz_1e21_V_per_m2": 6.59, "asymmetry": 0.0, "isotope": "73Ge", "quadrupole_coupling_size_MHz": 31.2, "highest_NQR_line_MHz": 5.21}, "Te": {"Vzz_1e21_V_per_m2": 3.38, "asymmetry": 0.1}}}, "ground_state": {"method": "r²SCAN", "program": "dft", "energy_above_hull_meV_per_atom": 26, "magnetic_order": "none"}, "notes_on_the_results": {"notes": ["At Ge and Te, a coarser mesh of k-points may change the gradient by up to a quarter, or by 0.04 × 10²¹ V/m² where it is small."]}, "run_times": {"this_property": ["r²SCAN single point with electric field gradients, 2 runs (10 atoms): 14 s (768 k-points) and 23 s (2,048 k-points) on 16 vCPUs (AMD EPYC)."]}}